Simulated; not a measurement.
{"material": "amorphous Sc₀.₉Hf₀.₁O₁.₅₅ on InP", "family": "amorphous insulators on silicon, germanium and other cubic channels", "design": {"channel": "InP", "host": "Sc", "guest": "Hf", "share": 0.1, "nitrogen": 0}, "what": "one cell of amorphous Sc₀.₉Hf₀.₁O₁.₅₅", "formula": "Hf4Sc36O62", "method": "Quenched from the melt with the learned potential PET-MAD, which also gave the vibrations, and relaxed with its cell in r²SCAN (our DFT code). The gap with vibrations is from one snapshot, so its difference from the gap at rest is noisy. A gap is at Γ. It passes over one filled level for every 20 anions, and up to as many empty ones that are spread over fewer than ten atoms. Our DFT code is version 0.2.0, and VASP is version 6.6.1, in our patched build r10. PET-MAD gives forces in two ways, as the gradient of its energy and by a quicker direct prediction, which needn't agree with it. This cell was quenched with the gradient, and the glasses in the method's own check against measurements with the direct forces. The optical permittivity is from r²SCAN in VASP.", "check_against_measurements": {"summary": "This method failed its check, against internal photoemission from one group on 12 channels and photoemission from seven groups on silicon. Between channels, a change in the insulator's conduction edge over the channel's valence edge was 0.68 eV off (root mean square), where 0.5 was allowed and predicting no change gives 0.70. A change of insulator was 0.69 eV off for electrons, against 0.64, and 0.87 for holes, against 0.92. Without silica, both were about twice as far off as predicting no change. Against internal photoemission, the conduction edges of insulators other than silica lay 0.5 eV too low on silicon, on average, and 0.5 eV too high on germanium. Barriers for holes were 0.7 eV too high on average, and Al₂O₃'s and HfO₂'s on silicon 0.9 to 2.3 eV too high. Nine of the alloy channels weren't compared, SiGe among them. The channel's gap, which the barrier for electrons subtracts, is unchecked, as are the density, the permittivity and the bonds.", "properties": {}}, "caveats": ["By our own rule, a cell is partly crystallised if its cations' strongest Bragg peak is over half a perfect crystal's. Glassy ones have 0.15 to 0.4 of it, and some lie between.", "The hybrid's gaps of these glasses can miss those of real films by about 2 eV either way. Silica's is 9.9 eV against a measured 8.9 (Afanas'ev and Stesmans, 2000)."], "quench_ps": 14.1, "partly_crystallised": false, "density_g_cm3": 4.458, "optical_permittivity_zz": 4.271, "gap_ev": {"r2scan": 4.262, "hse06": 5.49, "dielectric_dependent_pbe0": 6.096, "dielectric_dependent_pbe0_with_vibrations": 5.671}, "cations": {"Hf": {"anions_around": 6.5, "median_bond_angstrom": 2.107}, "Sc": {"anions_around": 6.028, "median_bond_angstrom": 2.108}}, "largest_force_left_ev_angstrom": 0.025, "structure_from_learned_potential": {"lattice_angstrom": [[10.744, 0.0, 0.0], [0.0, 10.744, 0.0], [0.0, 0.0, 10.744]], "sites_fractional": [["O", 0.3788, 0.4854, 0.6885], ["Sc", 0.0169, 0.1353, 0.623], ["Sc", 0.5522, 0.168, 0.5199], ["O", 0.9445, 0.1264, 0.4506], ["Sc", 0.4849, 0.3189, 0.7831], ["O", 0.1687, 0.2076, 0.5179], ["O", 0.7918, 0.5268, 0.8412], ["Sc", 0.7795, 0.4096, 0.5396], ["O", 0.2676, 0.7353, 0.8379], ["O", 0.5224, 0.7325, 0.699], ["Sc", 0.7715, 0.1962, 0.7673], ["O", 0.9684, 0.5694, 0.1605], ["O", 0.5339, 0.7004, 0.9564], ["O", 0.6178, 0.8393, 0.4192], ["Sc", 0.7562, 0.7097, 0.467], ["Sc", 0.4465, 0.5549, 0.0452], ["O", 0.1062, 0.2566, 0.9774], ["O", 0.6545, 0.5614, 0.5411], ["Sc", 0.963, 0.4196, 0.7795], ["O", 0.141, 0.6733, 0.6386], ["O", 0.8043, 0.3153, 0.1231], ["Sc", 0.2203, 0.8369, 0.4103], ["O", 0.3884, 0.7413, 0.4689], ["Sc", 0.4281, 0.835, 0.8571], ["O", 0.1509, 0.9398, 0.5448], ["O", 0.8692, 0.2979, 0.8953], ["O", 0.6761, 0.5275, 0.0955], ["O", 0.4003, 0.2292, 0.6303], ["O", 0.9351, 0.6927, 0.4417], ["O", 0.8575, 0.0483, 0.6811], ["Sc", 0.7124, 0.3981, 0.965], ["Sc", 0.4979, 0.8833, 0.5722], ["Sc", 0.6308, 0.6268, 0.8153], ["O", 0.5487, 0.4694, 0.8791], ["O", 0.9024, 0.2879, 0.6537], ["O", 0.0524, 0.5652, 0.8763], ["O", 0.4584, 0.5949, 0.2444], ["Sc", 0.0491, 0.2932, 0.3808], ["O", 0.0732, 0.0138, 0.0367], ["Sc", 0.9557, 0.7417, 0.261], ["Sc", 0.2806, 0.3196, 0.0664], ["O", 0.3269, 0.9544, 0.9757], ["O", 0.0664, 0.7681, 0.0619], ["O", 0.3568, 0.9255, 0.6985], ["O", 0.2805, 0.6908, 0.1115], ["Sc", 0.484, 0.7708, 0.2953], ["Hf", 0.9371, 0.1881, 0.0443], ["O", 0.774, 0.7691, 0.8901], ["Sc", 0.2849, 0.075, 0.6033], ["Sc", 0.9783, 0.0376, 0.2918], ["Sc", 0.9397, 0.8917, 0.9757], ["O", 0.3429, 0.8966, 0.2607], ["Sc", 0.5167, 0.419, 0.2993], ["Sc", 0.8175, 0.4833, 0.2348], ["O", 0.7861, 0.8032, 0.6397], ["Sc", 0.6943, 0.209, 0.2485], ["O", 0.3091, 0.1453, 0.1358], ["O", 0.4907, 0.2379, 0.3507], ["Sc", 0.9007, 0.691, 0.757], ["Sc", 0.0455, 0.5675, 0.5052], ["O", 0.1962, 0.4512, 0.1741], ["O", 0.0041, 0.8364, 0.8062], ["O", 0.4001, 0.4658, 0.4422], ["O", 0.1025, 0.8998, 0.2699], ["Sc", 0.7043, 0.7144, 0.0803], ["Sc", 0.7315, 0.9282, 0.7874], ["O", 0.8404, 0.0508, 0.9218], ["O", 0.9185, 0.4241, 0.4057], ["Hf", 0.2254, 0.5618, 0.7783], ["O", 0.4532, 0.3796, 0.1249], ["Sc", 0.1658, 0.8476, 0.7155], ["Sc", 0.4144, 0.0873, 0.2698], ["Sc", 0.4711, 0.5944, 0.563], ["Hf", 0.1248, 0.5863, 0.0546], ["Sc", 0.5001, 0.0991, 0.9829], ["Sc", 0.7146, 0.9398, 0.2444], ["O", 0.1377, 0.4152, 0.6894], ["O", 0.8581, 0.9013, 0.3657], ["O", 0.6873, 0.0936, 0.3964], ["O", 0.1655, 0.437, 0.4281], ["Sc", 0.7883, 0.9897, 0.5164], ["O", 0.6922, 0.3782, 0.3475], ["O", 0.0332, 0.2072, 0.2209], ["Sc", 0.2051, 0.1059, 0.9238], ["O", 0.8401, 0.8388, 0.1293], ["O", 0.8296, 0.0834, 0.1833], ["O", 0.15, 0.074, 0.7505], ["O", 0.3672, 0.219, 0.9013], ["Hf", 0.2166, 0.874, 0.1119], ["O", 0.59, 0.8315, 0.1613], ["O", 0.15, 0.6746, 0.3554], ["O", 0.5705, 0.9628, 0.88], ["O", 0.4141, 0.0274, 0.4686], ["Sc", 0.2751, 0.3635, 0.5629], ["O", 0.65, 0.2917, 0.6386], ["O", 0.6254, 0.0145, 0.6296], ["Sc", 0.2715, 0.5482, 0.3117], ["O", 0.5725, 0.0869, 0.1604], ["O", 0.2822, 0.493, 0.9509], ["O", 0.9055, 0.537, 0.6355], ["O", 0.6199, 0.2301, 0.8905], ["O", 0.7628, 0.6603, 0.2787]]}, "structure_after_r2scan": {"lattice_angstrom": [[10.697, 0.017, -0.013], [0.017, 10.888, 0.277], [-0.013, 0.277, 10.639]], "sites_fractional": [["O", 0.3792, 0.4829, 0.688], ["Sc", 0.0119, 0.1278, 0.6332], ["Sc", 0.5525, 0.1652, 0.5224], ["O", 0.9412, 0.1204, 0.4582], ["Sc", 0.4909, 0.3196, 0.7803], ["O", 0.1613, 0.2117, 0.5316], ["O", 0.7925, 0.5308, 0.8422], ["Sc", 0.777, 0.4085, 0.5414], ["O", 0.2622, 0.7363, 0.8419], ["O", 0.5196, 0.7303, 0.6942], ["Sc", 0.7785, 0.1946, 0.7865], ["O", 0.9692, 0.5701, 0.1539], ["O", 0.532, 0.7005, 0.9547], ["O", 0.6107, 0.8352, 0.409], ["Sc", 0.7615, 0.7127, 0.4629], ["Sc", 0.4455, 0.5557, 0.0448], ["O", 0.1103, 0.259, 0.9738], ["O", 0.6567, 0.5607, 0.5385], ["Sc", 0.9643, 0.4232, 0.7795], ["O", 0.1576, 0.6886, 0.6185], ["O", 0.8092, 0.3184, 0.1314], ["Sc", 0.205, 0.8164, 0.4272], ["O", 0.3846, 0.7367, 0.4653], ["Sc", 0.4243, 0.8382, 0.8602], ["O", 0.1468, 0.9463, 0.5422], ["O", 0.8697, 0.3078, 0.9034], ["O", 0.6762, 0.5281, 0.0971], ["O", 0.4006, 0.227, 0.6305], ["O", 0.9429, 0.6957, 0.4405], ["O", 0.8452, 0.0455, 0.6901], ["Sc", 0.7122, 0.4014, 0.9689], ["Sc", 0.4904, 0.8778, 0.5612], ["Sc", 0.6283, 0.6282, 0.8148], ["O", 0.5494, 0.4693, 0.8775], ["O", 0.9086, 0.285, 0.6632], ["O", 0.0532, 0.5712, 0.8673], ["O", 0.4618, 0.593, 0.2418], ["Sc", 0.0468, 0.2902, 0.3872], ["O", 0.0805, 0.0136, 0.043], ["Sc", 0.9577, 0.7382, 0.2534], ["Sc", 0.2809, 0.3229, 0.0614], ["O", 0.3284, 0.9539, 0.978], ["O", 0.0656, 0.7715, 0.0633], ["O", 0.355, 0.922, 0.6955], ["O", 0.2829, 0.6918, 0.1126], ["Sc", 0.4766, 0.7691, 0.2871], ["Hf", 0.9418, 0.1937, 0.0521], ["O", 0.7677, 0.7665, 0.8872], ["Sc", 0.2835, 0.0758, 0.6013], ["Sc", 0.9811, 0.0329, 0.3017], ["Sc", 0.9437, 0.9017, 0.9732], ["O", 0.3385, 0.8982, 0.2652], ["Sc", 0.5195, 0.4178, 0.3002], ["Sc", 0.8198, 0.4833, 0.2354], ["O", 0.7846, 0.8022, 0.6344], ["Sc", 0.6934, 0.2087, 0.2508], ["O", 0.3146, 0.1458, 0.1282], ["O", 0.493, 0.236, 0.3462], ["Sc", 0.8967, 0.6901, 0.761], ["Sc", 0.0486, 0.5606, 0.5048], ["O", 0.1963, 0.4521, 0.1657], ["O", 0.9989, 0.8359, 0.8053], ["O", 0.4024, 0.4621, 0.443], ["O", 0.0967, 0.8901, 0.2759], ["Sc", 0.703, 0.7163, 0.079], ["Sc", 0.718, 0.9202, 0.7746], ["O", 0.8557, 0.0691, 0.9309], ["O", 0.9202, 0.4261, 0.4095], ["Hf", 0.2286, 0.5701, 0.7699], ["O", 0.4531, 0.3812, 0.1258], ["Sc", 0.1634, 0.8533, 0.7176], ["Sc", 0.4144, 0.0861, 0.2717], ["Sc", 0.4734, 0.5913, 0.5582], ["Hf", 0.1266, 0.5942, 0.0471], ["Sc", 0.5009, 0.098, 0.9846], ["Sc", 0.7121, 0.9394, 0.2383], ["O", 0.1348, 0.4354, 0.6777], ["O", 0.8515, 0.899, 0.3682], ["O", 0.6864, 0.0941, 0.3998], ["O", 0.1666, 0.4307, 0.4229], ["Sc", 0.7894, 0.9888, 0.5168], ["O", 0.6949, 0.3736, 0.3538], ["O", 0.0417, 0.203, 0.2297], ["Sc", 0.2095, 0.1087, 0.928], ["O", 0.8379, 0.8433, 0.1234], ["O", 0.8335, 0.0852, 0.1891], ["O", 0.1511, 0.0633, 0.7568], ["O", 0.3701, 0.2221, 0.8976], ["Hf", 0.2156, 0.8736, 0.1183], ["O", 0.5882, 0.8325, 0.1539], ["O", 0.1492, 0.6638, 0.3461], ["O", 0.5684, 0.9666, 0.878], ["O", 0.4112, 0.0331, 0.468], ["Sc", 0.2752, 0.3642, 0.5656], ["O", 0.6509, 0.2853, 0.6431], ["O", 0.6181, 0.0, 0.6211], ["Sc", 0.2719, 0.5426, 0.3038], ["O", 0.575, 0.0834, 0.1643], ["O", 0.284, 0.4987, 0.9453], ["O", 0.9033, 0.5402, 0.6347], ["O", 0.6228, 0.2316, 0.9005], ["O", 0.7685, 0.6592, 0.2764]]}, "run_times": ["r²SCAN and HSE06 on the channel's crystal in our DFT code (8 atoms): 28 s on 16 vCPUs (AMD EPYC).", "melt and quench of the insulator on the channel with PET-MAD, 10 runs (248 atoms): 587 to 1,002 s each on 16 vCPUs (AMD EPYC, Intel Xeon).", "r²SCAN relaxation of the stack in our DFT code, 10 runs (248 atoms): 270 to 643 s each on 16 vCPUs (AMD EPYC, Intel Xeon).", "melt, quench and vibrations of the glass with PET-MAD, on its energy's gradient, 6 runs (102 atoms): 3,216 to 3,422 s each on 4 vCPUs (AMD EPYC).", "r²SCAN relaxation of the glass in our DFT code, 6 runs (102 atoms): 99 to 364 s each on 16 vCPUs (AMD EPYC, Intel Xeon).", "levels of the glass in our DFT code, once with HSE06 and twice with dielectric-dependent PBE0, 6 runs (102 atoms): 212 to 529 s each on 16 vCPUs (AMD EPYC, Intel Xeon)."]}